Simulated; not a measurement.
{"formula": "Hf2ZnGa", "space_group": "Amm2", "property": "plasma frequency and Fermi velocity", "method": {"name": "r²SCAN", "program": "The DFT code and BoltzTraP2 26.3.1", "known_error": "In our tests on 28 metals, its plasma frequencies missed the measured ones by 13% in the median and were mostly too high, most of all in the magnets Fe and FeSn, at 1.7 and 2.6 times the measured."}, "notes": ["BoltzTraP2 interpolated the bands from 478 irreducible k-points. The sums over the Fermi surface are at 300 K, without spin–orbit coupling. The plasma frequency is Drude's, unscreened. All electrons are taken to have one mean free path λ, which isn't calculated. Correlations that make electrons heavier are left out."], "values": {"plasma_frequency_eV": 4.89, "rms_fermi_velocity_1e5_m_per_s": 5.27, "resistivity_times_mean_free_path_1e-16_ohm_m2": 11.3, "lowest_plasma_frequency_eV": 3.95, "highest_plasma_frequency_eV": 6.33, "resistivity_times_mean_free_path_along_best_axis_1e-16_ohm_m2": 7.02, "resistivity_times_mean_free_path_along_worst_axis_1e-16_ohm_m2": 17.7}, "structure": {"cell": {"a": 4.052, "b": 3.373, "c": 10.647}, "sites": [["Hf", "2a", 0, 0, 0], ["Hf", "2b", 0.5, 0, 0.3232], ["Zn", "2a", 0, 0, 0.7337], ["Ga", "2b", 0.5, 0, 0.592]], "relaxed_in": "r²SCAN", "starting_structure": "a calculated one from the Alexandria database"}, "ground_state": {"method": "r²SCAN", "program": "dft", "energy_above_hull_meV_per_atom": 37, "magnetic_order": "none"}, "notes_on_the_results": {"notes": ["The plasma frequency is 6.33 eV along b, 4.03 along a and 3.95 along c, with a root mean square of 4.89. On their own k-mesh, these sums have 0.60 states per eV and atom at the Fermi level.", "The resistivity times λ is 7.02 × 10⁻¹⁶ Ω m² along b, 15.2 along a and 17.7 along c, with a harmonic mean of 11.3."]}, "run_times": {"this_property": ["r²SCAN single point with band energies, 3 runs (4 atoms, 576 k-points): from 14 s (bands at 192 k-points) to 42 s (bands at 320 k-points) on 4 vCPUs, summing to 80 s.", "BoltzTraP2, band interpolation and Boltzmann transport, 2 runs (4 atoms, 4 bands): 6 s (192 irreducible k-points) and 7 s (478 irreducible k-points) on 4 vCPUs (AMD EPYC).", "Together these used 6.2 vCPU-minutes."]}}